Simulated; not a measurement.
{"formula": "Zr3MnIr2", "space_group": "Cmmm", "property": "plasma frequency and Fermi velocity", "method": {"name": "r²SCAN", "program": "The DFT code and BoltzTraP2 26.3.1", "known_error": "In our tests on 28 metals, its plasma frequencies missed the measured ones by 13% in the median and were mostly too high, most of all in the magnets Fe and FeSn, at 1.7 and 2.6 times the measured."}, "notes": ["BoltzTraP2 interpolated the bands from 8120 irreducible k-points. The sums over the Fermi surface are at 300 K, without spin–orbit coupling. The plasma frequency is Drude's, unscreened. All electrons are taken to have one mean free path λ, which isn't calculated. Correlations that make electrons heavier are left out.", "These are the figures of the magnetic order that is given, and can change much with that order.", "The remaining notes are on the crystal's structure and ground state.", "r²SCAN can give a metal moments that are too large, or that the real one lacks, and can choose the wrong order."], "values": {"plasma_frequency_eV": 4.21, "rms_fermi_velocity_1e5_m_per_s": 3.78, "resistivity_times_mean_free_path_1e-16_ohm_m2": 11.6, "lowest_plasma_frequency_eV": 4.12, "highest_plasma_frequency_eV": 4.34, "resistivity_times_mean_free_path_along_best_axis_1e-16_ohm_m2": 10.7, "resistivity_times_mean_free_path_along_worst_axis_1e-16_ohm_m2": 12.4, "spin_polarisation_of_current_percent": 26}, "structure": {"cell": {"a": 4.61, "b": 13.994, "c": 6.686}, "sites": [["Zr", "4k", 0, 0, 0.2497], ["Zr", "8n", 0, 0.3348, 0.2539], ["Mn", "4i", 0, 0.1789, 0], ["Ir", "2b", 0.5, 0, 0], ["Ir", "2c", 0.5, 0, 0.5], ["Ir", "4j", 0, 0.1641, 0.5]], "relaxed_in": "r²SCAN", "starting_structure": "a calculated one from the Alexandria database"}, "ground_state": {"method": "r²SCAN", "program": "dft", "energy_above_hull_meV_per_atom": 113, "magnetic_order": "ferromagnetic"}, "notes_on_the_results": {"notes": ["The plasma frequency is 4.34 eV along a, 4.17 along c and 4.12 along b, with a root mean square of 4.21.", "The resistivity times λ is 10.7 × 10⁻¹⁶ Ω m² along a, 11.8 along c and 12.4 along b, with a harmonic mean of 11.6.", "The mean plasma frequency is 3.34 eV for the majority spin and 2.57 eV for the minority spin, which add in squares. In these sums the two spins have 0.39 and 0.46 states per eV and atom, with root-mean-square velocities of 4.41 and 3.14 × 10⁵ m/s. With one relaxation time, the current's spin polarisation is 26%, in favour of the majority spin."]}, "run_times": {"this_property": ["r²SCAN single point with band energies, 36 runs (12 atoms, 432 k-points, spin-polarised): from 44 s (bands at 171 k-points) to 1.8 min (bands at 320 k-points) on 16 vCPUs (Intel Xeon), summing to 43 min.", "BoltzTraP2, band interpolation and Boltzmann transport, 5 runs (12 atoms, 18 bands): from 4 s (70 irreducible k-points) to 59 s (2,948 irreducible k-points) on 4 vCPUs (AMD EPYC), summing to 85 s.", "BoltzTraP2, band interpolation and Boltzmann transport (12 atoms, 18 bands, 8,120 irreducible k-points): 5.0 min on 32 vCPUs (Intel Xeon).", "Together these used 14 vCPU-hours."]}}